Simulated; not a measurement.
{"formula": "Ho5NiPb3", "space_group": "P6_3/mcm", "property": "Bader charges", "method": {"name": "r²SCAN, with Bader's analysis of the density", "program": "our DFT code", "known_error": "In our tests on ten compounds of lanthanides with 4f in the core, our DFT code's charge on the lanthanide was 0.03 to 0.08 e higher than VASP's, and no other element's differed by more."}, "notes": ["Sites are numbered by element in the order of the structure's list, and are given only where an element's atoms differ by 0.05 e or more.", "A Bader charge is not an oxidation state: in a salt it's usually smaller, and in an alloy it also counts how the atoms share the space.", "Our own script averages the atoms' charges, and gives any maximum of the density on a bond between two like atoms of a non-metal or metalloid to those atoms.", "Electrons between the atoms, as in an electride, count as an atom's unless the density has a maximum there.", "The values leave out spin–orbit coupling.", "The remaining notes are on the crystal's structure and ground state.", "Ho is calculated as trivalent, with its 4f electrons held in the core, so their moment and levels are left out. Its PAW file is pslibrary's, regenerated with an added f projector that was set by agreement with VASP.", "The ground state's values with spin–orbit coupling are our DFT code's without it, plus the changes that VASP finds in r²SCAN, since our DFT code can't add it with our PAW files that hold 4f electrons in the core."], "structure": {"cell": {"a": 9.046, "c": 6.675}, "sites": [["Ho", "4d", "1/3", "2/3", 0], ["Ho", "6g", 0.2363, 0, 0.25], ["Ni", "2b", 0, 0, 0], ["Pb", "6g", 0.5997, 0, 0.25]], "relaxed_in": "r²SCAN", "starting_structure": "a calculated one from the Materials Project"}, "values": {"mean_charges_e": {"Ho": 1.42, "Ni": -1.56, "Pb": -1.84}, "charges_of_unlike_sites_e": {"Ho1": 1.35, "Ho2": 1.47}, "mean_basin_volumes_Å3": {"Ho": 18.9, "Ni": 23.0, "Pb": 39.7}}, "ground_state": {"method": "r²SCAN", "program": "our DFT code", "energy_above_hull_meV_per_atom": 13, "magnetic_order_without_4f_moments": "none"}, "run_times": {"this_property": ["Our DFT code, r²SCAN single point with Bader charges (18 atoms, 288 k-points): 28 s on 16 vCPUs (AMD EPYC)."]}}